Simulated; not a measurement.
{"formula": "C26H48N2O4", "space_group": "P-1", "property": "orbital make-up of the electronic states", "method": {"name": "r²SCAN+rVV10, with Löwdin's projections of the states", "program": "our DFT code", "known_error": "In our tests on 61 crystals, our DFT code and VASP agreed within 0.05 eV on a centre and 1 point on a share nine times in ten, but another choice of orbitals often changes a share by 10 to 60% of itself, and typically moves a centre by 0.1 eV, or by 0.3 for an early metal's d and 0.7 for a metal's p."}, "notes": ["Our DFT code projects the states on free atoms' orbitals, made orthogonal by Löwdin's method, and our own script averages over energy, so counts and shares are approximate.", "A shell's centre is the mean energy of the middle 80% of its filled states, over all its element's atoms, and its marks are the means around their 10% and 90% points. Its count includes its share of the bonds, so a formally empty shell has one too.", "What a shell has below the lowest energy that is counted, as in the 2s bands of N, O and F, is left out, so its count can be short.", "Energies are from the valence-band top, and states are counted down to −12 eV. A shell may have gaps between its marks, so its centre is a mean and needn't be a level. Weight in a distant band can pull a mark far out, and the centre too.", "The shares of the highest filled and the lowest empty state are means over any states that are degenerate with them. Those within 0.3 eV can differ, since a flatter band nearby can outweigh that state.", "The rest of the states lies in shells that aren't named, such as most elements' outer s, or in no orbital, as between the atoms.", "The remaining notes are on the crystal's structure and ground state.", "In a crystal of molecules, the gap in r²SCAN+rVV10 was typically 35 to 45% narrower than by G₀W₀ in our tests."], "structure": {"cell": {"a": 5.388, "b": 6.745, "c": 17.845, "alpha": 92.46, "beta": 90.58, "gamma": 104.77}, "sites": [["C", "2i", 0.0339, 0.1729, 0.364], ["C", "2i", 0.0501, 0.3996, 0.3798], ["C", "2i", 0.1092, 0.0288, 0.125], ["C", "2i", 0.186, 0.9353, 0.6893], ["C", "2i", 0.2021, 0.1623, 0.7043], ["C", "2i", 0.2757, 0.5056, 0.4315], ["C", "2i", 0.3014, 0.7341, 0.4458], ["C", "2i", 0.3301, 0.3829, 0.1827], ["C", "2i", 0.3216, 0.5911, 0.9763], ["C", "2i", 0.3319, 0.1593, 0.1705], ["C", "2i", 0.4225, 0.2713, 0.7575], ["C", "2i", 0.4341, 0.4976, 0.7719], ["C", "2i", 0.4567, 0.2978, 0.9859], ["H", "2i", 0.0321, 0.2473, 0.9149], ["H", "2i", 0.0145, 0.0943, 0.4171], ["H", "2i", 0.0206, 0.1795, 0.7277], ["H", "2i", 0.0652, 0.4779, 0.3268], ["H", "2i", 0.1295, 0.5843, 0.5953], ["H", "2i", 0.1283, 0.7613, 0.4711], ["H", "2i", 0.1557, 0.3934, 0.2118], ["H", "2i", 0.1672, 0.8582, 0.7426], ["H", "2i", 0.2165, 0.1574, 0.3408], ["H", "2i", 0.179, 0.6654, 0.9561], ["H", "2i", 0.2217, 0.2391, 0.6509], ["H", "2i", 0.2566, 0.4292, 0.4848], ["H", "2i", 0.2597, 0.5118, 0.8007], ["H", "2i", 0.3198, 0.4525, 0.1289], ["H", "2i", 0.3301, 0.8148, 0.3935], ["H", "2i", 0.3337, 0.0868, 0.2242], ["H", "2i", 0.3675, 0.9187, 0.6656], ["H", "2i", 0.3949, 0.7432, 0.2659], ["H", "2i", 0.4053, 0.1948, 0.8109], ["H", "2i", 0.4529, 0.4826, 0.4071], ["H", "2i", 0.4178, 0.134, 0.9731], ["H", "2i", 0.4299, 0.5695, 0.7181], ["H", "2i", 0.4636, 0.8047, 0.4837], ["H", "2i", 0.5089, 0.1438, 0.1437], ["O", "2i", 0.067, 0.9093, 0.9006], ["O", "2i", 0.1237, 0.8362, 0.1156], ["N", "2i", 0.28, 0.3892, 0.9625]], "relaxed_in": "r²SCAN+rVV10", "starting_structure": "a measured one from the Crystallography Open Database"}, "values": {"filled_shells": {"C 2p": {"electrons_per_atom": 3.0, "centre_eV": -3.72, "lower_mark_eV": -8.2, "upper_mark_eV": -1.0}, "H 1s": {"electrons_per_atom": 0.7, "centre_eV": -4.07, "lower_mark_eV": -9.2, "upper_mark_eV": -1.2}, "O 2p": {"electrons_per_atom": 4.7, "centre_eV": -3.04, "lower_mark_eV": -7.4, "upper_mark_eV": -0.1}, "N 2p": {"electrons_per_atom": 3.6, "centre_eV": -4.12, "lower_mark_eV": -9.9, "upper_mark_eV": -0.7}}, "shares_within_0.3_eV_of_the_valence_band_top_percent": {"O 2p": 68, "C 2p": 15, "N 2p": 10, "H 1s": 3, "the rest": 4}, "shares_within_0.3_eV_of_the_conduction_band_bottom_percent": {"N 2p": 54, "C 2p": 41, "the rest": 4}, "shares_of_the_highest_filled_state_percent": {"O 2p": 78, "C 2p": 14, "N 2p": 3, "H 1s": 2, "the rest": 3}, "shares_of_the_lowest_empty_state_percent": {"N 2p": 53, "C 2p": 42, "O 2p": 1, "the rest": 4}}, "ground_state": {"method": "r²SCAN+rVV10", "program": "our DFT code", "energy_above_hull_meV_per_atom": 82, "magnetic_order": "none"}, "notes_on_the_results": {"notes": ["The remaining notes are on the crystal's structure and ground state.", "Its volume ends 9% smaller than in the measured structure from which it began. The calculation leaves out thermal and zero-point expansion."]}, "run_times": {"this_property": ["Our DFT code, r²SCAN+rVV10 single point with density of states (80 atoms, 60 k-points, 396-point k-mesh for the density of states): 3.4 min on 16 vCPUs (AMD EPYC)."]}}